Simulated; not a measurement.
{"material": "amorphous Si₇₇B₁₈C₅ at 2.479 g/cm³", "nominal_atomic_percent": {"B": 18.0, "C": 5.0, "Si": 77.0}, "how_its_cells_were_made": "Learned potentials (NEPs) cooled 6 melts of about 100 atoms (starting temperature 2500 to 2700 K) at 5.6 to 23 K/ps, at the stated density. Of several coolings of each, the amorphous one of lowest energy was annealed by the learned potential PET-MAD. The amorphous ones were 6 from NEP89. VASP, in r²SCAN+rVV10 without spin, then relaxed each glass's atoms at 0 K. Springs hindered gas molecules from forming while it was hot. The density is an input. So fast a quench leaves far more dangling bonds than a real film has, and the composition may really crystallise or unmix.", "cell": "Number 2 of 6. One cell's values scatter about the glass's.", "atoms_in_the_cell": {"B": 18, "C": 5, "Si": 77}, "structure": {"method": "A learned potential's quench, last relaxed in r²SCAN+rVV10 by our DFT code.", "cubic_cell_side_angstrom": 11.742, "positions_angstrom": {"B": [[4.36, 1.65, 0.14], [4.49, 3.32, 11.15], [3.59, 9.46, 7.55], [9.32, 5.8, 10.01], [6.19, 0.42, 6.34], [2.19, 11.22, 11.06], [8.89, 1.09, 9.22], [6.02, 2.17, 6.27], [6.73, 10.05, 9.21], [0.86, 2.23, 5.55], [9.92, 0.23, 2.38], [2.35, 3.45, 2.33], [8.52, 11.35, 8.85], [5.9, 10.37, 11.1], [4.19, 0.51, 8.86], [2.41, 10.14, 6.56], [7.24, 4.31, 2.9], [2.87, 0.73, 0.17]], "C": [[8.74, 7.26, 9.69], [8.27, 9.95, 8.62], [2.79, 2.02, 2.86], [6.14, 9.0, 10.22], [3.36, 8.31, 8.62]], "Si": [[2.17, 8.28, 5.59], [1.78, 8.86, 1.82], [7.83, 3.02, 6.11], [8.03, 4.58, 9.04], [1.87, 4.95, 3.62], [7.84, 6.93, 8.02], [8.6, 5.18, 6.72], [0.66, 10.87, 7.32], [4.1, 8.5, 1.8], [1.06, 6.63, 2.12], [10.85, 10.07, 10.91], [7.35, 2.35, 9.39], [9.27, 7.48, 2.6], [7.47, 7.85, 10.96], [11.11, 3.08, 8.32], [10.95, 11.02, 3.87], [1.68, 0.87, 1.89], [9.39, 11.01, 0.74], [6.04, 9.89, 1.36], [4.5, 3.98, 9.24], [3.98, 7.68, 3.99], [11.15, 1.79, 2.0], [2.58, 4.81, 8.15], [10.93, 5.55, 6.53], [5.3, 9.14, 6.43], [7.55, 9.02, 7.17], [10.89, 2.94, 0.02], [1.59, 8.2, 9.31], [7.47, 4.09, 0.92], [1.44, 10.7, 3.2], [8.03, 9.2, 4.96], [5.41, 6.43, 6.45], [0.24, 4.04, 5.04], [7.44, 0.07, 11.25], [6.44, 6.18, 0.56], [9.53, 1.75, 7.18], [11.28, 0.67, 5.88], [1.32, 9.44, 11.32], [7.63, 11.51, 5.16], [5.36, 3.86, 3.03], [9.69, 8.84, 9.28], [10.92, 5.29, 8.92], [1.39, 3.65, 0.55], [2.9, 11.22, 4.99], [5.51, 11.11, 7.96], [3.23, 6.95, 7.23], [8.42, 3.1, 3.86], [5.21, 10.99, 4.9], [4.52, 3.01, 5.29], [10.2, 8.81, 4.29], [1.43, 2.84, 7.35], [5.37, 2.08, 8.17], [5.87, 5.86, 8.79], [0.6, 11.62, 9.67], [7.25, 6.28, 2.83], [2.58, 1.78, 4.71], [10.73, 1.54, 9.96], [6.05, 0.01, 2.78], [11.59, 7.68, 5.79], [4.05, 5.27, 4.56], [2.42, 1.32, 8.77], [10.61, 5.74, 1.9], [4.35, 11.6, 10.73], [10.58, 3.75, 3.25], [4.2, 6.85, 0.16], [2.68, 2.44, 10.82], [8.26, 8.97, 1.11], [1.25, 5.94, 9.72], [6.31, 7.57, 4.56], [8.23, 0.88, 3.2], [6.39, 2.28, 11.55], [11.53, 8.81, 7.83], [4.76, 7.81, 9.78], [2.04, 5.86, 0.17], [9.56, 4.85, 0.01], [3.92, 4.34, 1.03], [4.53, 1.76, 2.22]]}}, "density": {"method": "It's an input.", "g_per_cm3": 2.48}, "pressure": {"method": "The static pressure at that density, in r²SCAN+rVV10 by our DFT code.", "known_error": "It was within 1.5 GPa of VASP's in 19 films. It depends on the quench, and isn't a prediction of a deposited film's stress.", "gpa": 1.3}, "thermal_conductivity": {"method": "Calculated by the harmonic theory of Allen and Feldman, in r²SCAN+rVV10 without spin, by our plane-wave PAW DFT code. That relaxed the cell's atoms again at its volume, to 0.003 eV/Å, and found its force constants by perturbation theory, at 500 eV and the k-point (¼, ¼, ¼). They were interpolated to 4×4×4 wavevectors. The long-ranged forces of the Born charges are left out in this cell, where the filled and empty levels at that k-point, which may be a defect's, lie within 0.5 eV, and the levels there are smeared by 0.05 eV. A mode's diffusivity sums its couplings to the others by the heat flux, and we gave that sum's delta function a Gaussian's standard deviation of 1.2 meV, which is four spacings of the lower half of the modes. The modes have Bose–Einstein statistics, and the structure is frozen at every temperature. Anharmonicity, the long free paths of sound waves, any electrons' heat and a film's interfaces are left out.", "known_error": "It failed its check, and can read far too low. For 17 films of silicon nitride, silicon and carbon at room temperature, it gave a median 0.7 of the measured value, and 0.4 to 1.0 for eight in ten. It told them apart no better than one constant does. Hydrogenated silicon came out at a third of the measured value, and a bulk diamond-like carbon at under a tenth. Three carbon films read 0.8 to 1.5 at room temperature, and 0.4 to 0.9 at 100 K.", "cautions": ["Some of these results are doubtful; see the notes after them."], "at_300_k_w_per_m_k": 0.789, "along_x_y_and_z_at_300_k_w_per_m_k": [0.823, 0.834, 0.71], "by_temperature_w_per_m_k": {"100 K": 0.449, "150 K": 0.608, "200 K": 0.7, "250 K": 0.754, "300 K": 0.789, "400 K": 0.827, "500 K": 0.846, "600 K": 0.857}, "notes_on_the_results": {"cautions": ["In this cell, halving or doubling the Gaussian changes the value at 100 K by 11%."]}}, "run_times": ["r²SCAN+rVV10 relaxation, perturbation theory and Allen–Feldman sums in our DFT code (100 atoms): 641 s on 16 vCPUs (AMD EPYC)."]}